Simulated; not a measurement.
{"step": "Ru(CH2CHCHCH2)* → Ru(CH2CHCHCH)* + H*", "face": "Ru(10-15)", "about": "Part of a network of reactions for the thermal atomic layer deposition of Ru on itself. The slab was cut from the crystal at rev-vdW-DF2's lattice (a = 2.711, c = 4.276 Å), and is 7.2 Å thick, with its lowest 50% of atoms held. It has narrow (0001) terraces, between steps of both close-packed sorts. In rev-vdW-DF2's tests of this slab with Cl, CO and an adatom, a finer k-mesh than the energies' moved an energy of adsorption by up to 0.01 eV (0.6%), a wider cell (where the site was the same) by 0.01 eV (0.6%), and more held layers by 0.13 eV (7.0%), where the percentages are of those energies' mean size.", "method": "Plane-wave PAW DFT in our DFT code. rev-vdW-DF2 made the structures and vibrations, from starts that learned potentials proposed, and r²SCAN+rVV10, optB88-vdW and RPBE are single points on those structures. optB88-vdW is close kin to rev-vdW-DF2, so their agreement shows little, and RPBE has no dispersion, so it binds large fragments too weakly. A star marks what is adsorbed. Each fragment is alone in its cell on a clean face, where a film that grows is crowded and rough. Energies are electronic, with no zero-point energy unless they say so. The slab is Ru80, with its lowest 40 atoms held, in a cell of 1.35 nm² by 25 Å, with a dipole correction. Its k-mesh is 2×2 shifted for structures and 3×3 for energies, which are extrapolated from a Gaussian smearing of 0.2 eV. Each energy had a search for lower electronic states. rev-vdW-DF2's also tested for a magnet, and the other methods have spin only where it found one. Wavenumbers are with the slab held still, so by the reduced mass the stretch of a bond to one of its atoms is too low, by up to about half where that atom is much the lighter. Reactants and products are each at their lowest found, and apart, from runs that aren't among those timed here. Atoms count as bonded within 1.22 times the sum of their covalent radii plus 0.1 Å, and hollows of different stacking aren't told apart.", "search": "The learned potential PET-MAD began 18 scans and 40 guesses with the bonds half made, and refined the lowest, which it also tried at 24 other places. Another learned potential climbed from 32 copies of the lowest tops. DFT tried 4 of the lowest paths, and a lower one may exist. Moves between sites and conformers are taken to be faster than the step. One calculator jumped between all these structures, which is the likely cause of any warning on its trajectory's energy.", "known_errors": ["Against 15 barriers of small molecules on Ru, Rh, Ir and NiAl, derived from measurements (three are those of functionals that match molecular beams, one of them RPBE), the mean absolute error was 0.41 eV (46% of the mean size) in rev-vdW-DF2, 0.50 (55%) in r²SCAN+rVV10, 0.35 (39%) in optB88-vdW and 0.16 (18%) in RPBE. On average rev-vdW-DF2 put the 7 from the gas 0.56 eV (77%) too low, the 5 splittings on the surface 0.29 eV (31%) too low and the 3 recombinations 0.28 eV (22%) too high. In rev-vdW-DF2, 29 differences between them of over 0.2 eV (0.87 on average) were 58% off, and 86% had the right sign. So rev-vdW-DF2 missed our pass mark (0.2 eV and 25%, with differences under 50% off and 85% right in sign). RPBE met it. Trends between faces are barely tested. No measured case had a halogen, a precursor or a large ligand, or was on Mo or a silicide.", "In all 26 whole reactions that were checked against tabulated enthalpies (of metal halides, carbonyls and RuO₄), all four methods put the way from the gaseous precursor to the film too far uphill, by a mean 1.6 to 1.9 eV a molecule (47% to 57% of the mean size). Their spread doesn't show this error, and how it's shared among the steps is unknown.", "A random 162 steps were searched again on PET-MAD alone, about three times as hard and from another seed. In rev-vdW-DF2 its top was over 0.1 eV lower (about 14% of a typical barrier) in 24, and that much higher in 11. Only 10 of the lower ones were converged saddles that lead to the products, and those were at most 0.5 eV lower.", "As a test of the program alone, VASP made r²SCAN+rVV10 single points on the same structures for 1099 steps of smaller fragments without spin. Its barriers differed from our DFT code's by a mean 0.004 eV (0.6% of their mean size), and by at most 0.03."], "outcome": "The top is a saddle that was converged on DFT's forces, with a negative curvature along its mode. DFT relaxations from its two sides gave the structures before and after it. Those could stop at 0.05 eV/Å, so either may be a shelf and no true minimum.", "top_above_the_reactants_eV": {"rev-vdW-DF2": 0.58, "r²SCAN+rVV10": 0.58, "optB88-vdW": 0.65, "RPBE": 0.63, "range": "0.07 eV, 11% of their mean size (0.07 eV without RPBE)"}, "reaction_energy_eV": {"rev-vdW-DF2": -0.27, "r²SCAN+rVV10": -0.36, "optB88-vdW": -0.21, "RPBE": -0.22, "range": "0.15 eV, 57% of their mean size (0.15 eV without RPBE)", "signs": "agree"}, "rates": {"about": "By transition-state theory, at kT/h over the highest in free energy of the top and the two sides, with no tunnelling, diffusion or count of equivalent paths. Where two fragments meet, a constant is per site, and is to be multiplied by both coverages. The adsorbate's atoms vibrate harmonically on a rigid slab, with imaginary modes and those under 50 cm⁻¹ raised to that, which understates the entropy of what is loosely bound.", "°C": [200, 300, 400], "forward": {"rev-vdW-DF2_zero_point_change_to_the_top_eV": -0.14, "rev-vdW-DF2_prefactor_over_the_top_at_300_°C_per_s": "3.8e+12", "log10_rate_constant_per_s": {"rev-vdW-DF2": [7.9, 8.7, 9.4], "r²SCAN+rVV10": [7.9, 8.7, 9.3], "optB88-vdW": [7.1, 8.1, 8.8], "RPBE": [7.3, 8.3, 9.0], "range": [0.8, 0.6, 0.6], "range_without_RPBE": [0.8, 0.6, 0.6]}}, "backward": {"rev-vdW-DF2_zero_point_change_to_the_top_eV": -0.02, "rev-vdW-DF2_prefactor_over_the_top_at_300_°C_per_s": "9.3e+12", "log10_rate_constant_per_s": {"rev-vdW-DF2": [4.1, 5.7, 6.8], "r²SCAN+rVV10": [3.1, 4.9, 6.1], "optB88-vdW": [4.0, 5.6, 6.7], "RPBE": [4.0, 5.6, 6.8], "range": [1.0, 0.8, 0.7], "range_without_RPBE": [1.0, 0.8, 0.7]}}}, "in_rev-vdW-DF2": {"apart": {"Ru(CH2CHCHCH2)*": "Ru to 5 Ru; C to 2 Ru (×2); C to 1 Ru (×2)", "Ru(CH2CHCHCH)*": "Ru to 5 Ru; C to 2 Ru (×2); C to 1 Ru (×2)", "H*": "H to 2 Ru"}, "along_the_path": {"before": {"eV_against_the_top_on_the_structures_mesh": -0.32, "parting_C2–H4_Å": 1.14, "bonded": "Ru to 5 Ru; C to 2 Ru; C to 1 Ru (×2)"}, "top": {"eV_against_the_top_on_the_structures_mesh": 0.0, "parting_C2–H4_Å": 1.58, "bonded": "Ru to 5 Ru; C to 3 Ru; H to 1 Ru; C to 1 Ru (×2)"}, "after": {"eV_against_the_top_on_the_structures_mesh": -0.63, "parting_C2–H4_Å": 3.0, "bonded": "Ru to 5 Ru; C to 3 Ru; H to 2 Ru; C to 1 Ru (×2)"}}, "at_the_top": {"bonds_to_the_slab_Å": {"Ru1–Ru(s)": [2.53, 2.53, 2.56, 2.65, 2.65], "C2–Ru(s)": [2.08, 2.2, 2.42], "H4–Ru(s)": [1.69], "C5–Ru(s)": [2.16], "C7–Ru(s)": [2.39]}, "own_bonds_Å": {"C2–C5": 1.44, "Ru1–C7": 2.51, "C5–C7": 1.44, "Ru1–C9": 2.13, "C7–C9": 1.44}, "bader_charge_e": -0.4, "bader_charges_e": {"Ru1": 0.15, "C2": -0.32, "C5": -0.1, "C7": -0.1, "C9": -0.18}, "work_function_eV": {"clean": 4.87, "with_it": 4.48}, "d_band_centre_of_the_bonded_atoms_when_clean_eV": -1.44, "largest_move_of_a_slab_atom_Å": 0.13, "wavenumbers_cm-1": "836i 76 114 131 170 183 219 309 335 413 460 486 495 593 633 793 866 876 885 913 1035 1144 1168 1199 1271 1387 1431 1752 2755 2974 3031 3040 3057", "structure_Å": "Ru1 0.00 0.00 0.58; C2 2.90 3.14 1.22; H3 3.97 3.40 1.39; H4 2.13 4.47 1.60; C5 2.45 2.01 2.00; H6 3.20 1.39 2.52; C7 1.06 1.68 2.11; H8 0.34 2.50 2.01; C9 0.57 0.41 2.59; H10 1.30 -0.29 3.00; H11 -0.40 0.41 3.11; Ru(s) -0.15 1.42 -1.51; Ru(s) 0.15 -1.42 -1.51; Ru(s) -2.21 -0.25 -0.68; Ru(s) 2.04 1.57 -0.07; Ru(s) 2.31 -1.09 -0.12; Ru(s) 4.10 3.18 -0.88; Ru(s) 1.80 4.36 -0.05"}}, "run_times": ["a search for a fragment's poses with the learned potential PET-MAD (91 atoms): 850 s on 16 vCPUs (AMD EPYC).", "a search for a step's saddles with the learned potential PET-MAD (91 atoms): 753 s on 16 vCPUs (AMD EPYC).", "rev-vdW-DF2 search for a saddle and its ends in our DFT code, with the learned potential PET-MAD choosing the steps, 2 runs (91 atoms): 1,154 to 1,701 s each on 16 vCPUs (AMD EPYC, Intel Xeon).", "rev-vdW-DF2 relaxation of a slab in our DFT code (80 atoms): 45 s on 16 vCPUs (AMD EPYC).", "rev-vdW-DF2 single point on a slab in our DFT code, with a search for lower electronic states, 3 runs (80 to 91 atoms): 31 to 692 s each on 16 vCPUs (AMD EPYC).", "r²SCAN+rVV10 single point on a slab in our DFT code, with a search for lower electronic states, 2 runs (80 to 91 atoms): 170 to 231 s each on 16 vCPUs (AMD EPYC).", "optB88-vdW single point on a slab in our DFT code, with a search for lower electronic states, 2 runs (80 to 91 atoms): 45 to 81 s each on 16 vCPUs (AMD EPYC).", "RPBE single point on a slab in our DFT code, with a search for lower electronic states, 2 runs (80 to 91 atoms): 39 to 64 s each on 16 vCPUs (AMD EPYC).", "searches for saddles and their ends with a learned potential, and not DFT (91 atoms): 17 s on one shared H100.", "rev-vdW-DF2 force constants of an adsorbate by finite differences in our DFT code, 2 runs (91 atoms): 751 to 995 s each on 16 vCPUs (AMD EPYC)."]}